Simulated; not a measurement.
{"formula": "Ni7GaBi2As2", "space_group": "I4/mmm", "property": "electric field gradients and quadrupole couplings", "method": {"name": "r²SCAN", "program": "our DFT code", "known_error": "In our tests on 74 crystals, 83 quadrupole couplings of various elements lay typically 10% from the measured ones, and within 25% four times in five, though small ones can be far off."}, "notes": ["The gradients are for atoms at rest. Vzz is the tensor's principal value of largest size. A coupling is the size of eQVzz/h, for the isotope's tabulated quadrupole moment Q (Stone, IAEA, INDC(NDS)-0833, 2021, and for Bi arXiv:2503.19488). A site's number counts its element's sites in the structure's order. The gradients are calculated with harder PAW data than usual, which can change the gradients at elements other than Bi by about a tenth.", "Spin–orbit coupling is left out, which can move the gradients at and beside Bi. In our tests it moved some heavy elements' by next to nothing, and Bi's in Bi₂Se₃ by over half."], "caution": "Some of these results are doubtful; see the notes after them.", "structure": {"cell": {"a": 3.668, "c": 28.094}, "sites": [["Ni", "2a", 0, 0, 0], ["Ni", "4e", 0, 0, 0.1921], ["Ni", "8g", 0, 0.5, 0.0605], ["Ga", "2b", 0, 0, 0.5], ["Bi", "4e", 0, 0, 0.2905], ["As", "4e", 0, 0, 0.1103]], "relaxed_in": "r²SCAN", "starting_structure": "a calculated one from the Alexandria database"}, "values": {"sites": {"Ni1": {"Vzz_1e21_V_per_m2": -3.06, "asymmetry": 0.0, "isotope": "61Ni", "quadrupole_coupling_size_MHz": 12.0, "highest_NQR_line_MHz": 5.98}, "Ni2": {"Vzz_1e21_V_per_m2": -3.87, "asymmetry": 0.0, "isotope": "61Ni", "quadrupole_coupling_size_MHz": 15.2, "highest_NQR_line_MHz": 7.59}, "Ni3": {"Vzz_1e21_V_per_m2": -0.63, "asymmetry": 0.29, "isotope": "61Ni", "quadrupole_coupling_size_MHz": 2.49, "highest_NQR_line_MHz": 1.26}, "Ga": {"Vzz_1e21_V_per_m2": -0.95, "asymmetry": 0.0, "isotope": "69Ga", "quadrupole_coupling_size_MHz": 3.91, "highest_NQR_line_MHz": 1.95}, "Bi": {"Vzz_1e21_V_per_m2": 18.3, "asymmetry": 0.0, "Vzz_axis": "along c (towards a neighbouring Ni)", "isotope": "209Bi", "quadrupole_coupling_size_MHz": 187, "highest_NQR_line_MHz": 31.1}, "As": {"Vzz_1e21_V_per_m2": -8.06, "asymmetry": 0.0, "isotope": "75As", "quadrupole_coupling_size_MHz": 60.6, "highest_NQR_line_MHz": 30.3}}}, "ground_state": {"method": "r²SCAN", "program": "our DFT code", "energy_above_hull_meV_per_atom": 68, "magnetic_order": "none"}, "notes_on_the_results": {"notes": ["By Löwdin's projections, Bi's p orbital along the axis of Vzz holds 1.04 electrons, and the two across it 1.10 each on average. These counts move charge from anions to cations, so they compare only between sites with like neighbours, and to about 0.03 electron. In our tests an imbalance of under 0.2 electron followed the gradient poorly.", "The gradient at Ni1, Ni2 and Ni3 is less sure than the known error says. In our repeats of gradients over 0.3 × 10²¹ V/m² that passed our other checks, our DFT code's and VASP's sizes differed by over a quarter at 17 of 48 sites of Ni and 12 of 44 of Ir, against 4% of all others.", "At Ni1, Ni2, Ni3, Ga and As, a coarser mesh of k-points may change the gradient by up to a quarter, or by 0.04 × 10²¹ V/m² where it is small."]}, "run_times": {"this_property": ["Our DFT code, r²SCAN single point with electric field gradients (12 atoms, 1,152 k-points, 800 eV cutoff): 58 s on 16 vCPUs (Intel Xeon).", "Our DFT code, r²SCAN single point with electric field gradients (12 atoms, 484 k-points, 800 eV cutoff): 54 s on 4 vCPUs (AMD EPYC).", "Our DFT code, r²SCAN single point (12 atoms, 484 k-points): 61 s on 4 vCPUs (Intel Xeon).", "Together these used 23 vCPU-minutes."]}}